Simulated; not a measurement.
{"material": "amorphous Hf₀.₈Ti₀.₂O₂ on monolayer MoS₂", "family": "amorphous insulators on monolayer channels", "design": {"channel": "MoS2", "host": "Hf", "guest": "Ti", "share": 0.2, "nitrogen": 0}, "what": "one periodic stack of amorphous Hf₀.₈Ti₀.₂O₂ and monolayer MoS₂, with two interfaces", "formula": "Hf28Mo12Ti7H8O74S24", "method": "A stack is periodic, with one perfect trigonal prismatic sheet of 12 formula units between the two faces of a film of the insulator. The film was melted and quenched alone by the learned potential PET-MAD, with every mass set to 25 u, and four hydrogens on each face, which extra anions balance (two H₂O in an oxide). Restraints kept it within 21 Å, the anions apart, and each hydrogen on an anion near its face. That potential, with D3's dispersion, laid the sheet on the film and set the stack's height. Then r²SCAN+rVV10 relaxed its atoms for up to about eight steps at Γ, and r²SCAN at one other k-point lined up the sheet and the film's middle by the potentials at their atoms. The insulator's edges are medians over 6 cells of the glass alone, which PET-MAD quenched and r²SCAN relaxed. They are from PBE0 with 1/ε∞ of exact exchange, in one snapshot of PET-MAD's zero-point and 300 K vibrations. The sheet is cut from the 2H crystal, as r²SCAN+rVV10 relaxes that. Its edges are the free sheet's in HSE06, each moved as spin–orbit coupling moves r²SCAN's. The code is our DFT code, but for the crystal, the spin–orbit shifts and the glass's ε∞, which are VASP's.", "check_against_measurements": {"summary": "This method failed its check, against 20 barriers for holes by photoemission on MoS₂ and WS₂ of one or more layers. A change of insulator was 1.31 eV off (root mean square), where 0.5 was allowed and predicting no change gives 1.28. The values were 1.0 eV off, and the worst, one each of TiO₂ and ZnO, 2.5 eV. Three changes of channel on silica were 0.95 eV off, against 0.57. Six conduction edges by internal photoemission were from 0.4 eV too low to 1.4 eV too high. These figures are from before hydrogen was tethered to the anions in the melt. The channel's gap, which the barrier for electrons subtracts, is unchecked, as are the density, the permittivity and the bonds.", "properties": {}}, "caveats": ["The barriers rest on the dipoles of the film's faces, which the potential and the assumed amount of hydrogen set, and the standard errors leave that out. The potential feels no long-range field, and nothing keeps a film unpolarised. So a stack's barriers are for the film's middle, between faces whose own can differ by 2 eV. An insulator that is grown on a sheet may meet it quite differently, and its screening of the sheet's gap isn't included.", "A stack has a gap if r²SCAN gives it over 0.3 eV at its one k-point. The others are averaged in, and the mean is unsound if they are the majority.", "By our own rule, a cell is partly crystallised if its cations' strongest Bragg peak is over half a perfect crystal's. Glassy ones have 0.15 to 0.4 of it, and some lie between.", "The hybrid's gaps of these glasses can miss those of real films by about 2 eV either way. Silica's is 9.9 eV against a measured 8.9 (Afanas'ev and Stesmans, 2000).", "The quick quench leaves defects in some films, such as molecules of water, or silicon with under four anions."], "against_photoemission": "This very pair wasn't compared. In the check's HfO₂ on multilayer MoS₂, the barrier for holes is 0.19 eV above the median of 2 series of measurements (whose values span 0.2 eV). This design may miss by another amount.", "this_stack": {"electron_barrier_ev": 1.546, "hole_barrier_ev": 1.959, "r2scan_gap_at_one_k_point_ev": 2.098}, "mean_of_all_stacks": {"electron_barrier_ev": 1.716, "hole_barrier_ev": 1.788, "percent_with_a_gap": 100.0}, "partly_crystallised": false, "strongest_bragg_peak_of_the_cations": 0.231, "closest_pair_across_without_hydrogen": {"atoms": "S–O", "angstrom": 2.79}, "hydrogens_on_no_anion": 0, "quench_ps": 14.4, "structure_from_learned_potential": {"lattice_angstrom": [[11.0, 0.0, 0.0], [-5.5, 9.526, 0.0], [0.0, 0.0, 21.795]], "sites_fractional": [["Mo", 0.1452, 0.6735, 0.0793], ["S", 0.8106, 0.3386, 0.0088], ["S", 0.8123, 0.3415, 0.1508], ["Mo", 0.3111, 0.0066, 0.0801], ["S", 0.9784, 0.6741, 0.0077], ["S", 0.9783, 0.6733, 0.1498], ["Mo", 0.1457, 0.1735, 0.08], ["S", 0.8113, 0.84, 0.009], ["S", 0.8114, 0.8394, 0.1515], ["Mo", 0.3116, 0.5068, 0.0797], ["S", 0.9781, 0.1723, 0.0093], ["S", 0.9774, 0.1738, 0.1501], ["Mo", 0.4767, 0.84, 0.0807], ["S", 0.1454, 0.5065, 0.0081], ["S", 0.1453, 0.5074, 0.1508], ["Mo", 0.4781, 0.3404, 0.0792], ["S", 0.1452, 0.0071, 0.0085], ["S", 0.1445, 0.0069, 0.1516], ["Mo", 0.6444, 0.6732, 0.0798], ["S", 0.3112, 0.3404, 0.0083], ["S", 0.3121, 0.3411, 0.1509], ["Mo", 0.8099, 0.0058, 0.0803], ["S", 0.4782, 0.6744, 0.0088], ["S", 0.4777, 0.673, 0.1515], ["Mo", 0.6436, 0.174, 0.0809], ["S", 0.312, 0.8408, 0.0084], ["S", 0.3099, 0.8399, 0.1516], ["Mo", 0.8109, 0.5068, 0.079], ["S", 0.4782, 0.173, 0.0086], ["S", 0.4771, 0.1743, 0.1512], ["Mo", 0.9785, 0.8404, 0.0797], ["S", 0.6446, 0.5074, 0.0077], ["S", 0.6445, 0.5068, 0.1503], ["Mo", 0.9787, 0.3407, 0.0797], ["S", 0.6424, 0.0086, 0.0107], ["S", 0.6439, 0.0071, 0.1521], ["O", 0.3274, 0.3597, 0.7197], ["O", 0.5387, 0.8394, 0.6369], ["O", 0.893, 0.4071, 0.6229], ["O", 0.331, 0.9566, 0.6884], ["Hf", 0.5669, 0.6763, 0.6061], ["Hf", 0.9389, 0.7011, 0.3233], ["O", 0.8374, 0.304, 0.7407], ["Hf", 0.0958, 0.9382, 0.7875], ["O", 0.6698, 0.7818, 0.4303], ["O", 0.7568, 0.0912, 0.4849], ["O", 0.3849, 0.4785, 0.5969], ["O", 0.4667, 0.8442, 0.424], ["O", 0.9267, 0.3742, 0.4653], ["O", 0.4, 0.8005, 0.2962], ["Hf", 0.8589, 0.9206, 0.3815], ["Ti", 0.8595, 0.9591, 0.8421], ["O", 0.0475, 0.9161, 0.3674], ["O", 0.9172, 0.528, 0.8294], ["O", 0.7202, 0.9539, 0.3369], ["O", 0.7895, 0.747, 0.3307], ["O", 0.3239, 0.9976, 0.4124], ["Ti", 0.2866, 0.8365, 0.4797], ["O", 0.2724, 0.8029, 0.5851], ["O", 0.1921, 0.6289, 0.4999], ["Hf", 0.4668, 0.9732, 0.6215], ["O", 0.2995, 0.0957, 0.7855], ["Hf", 0.6298, 0.8818, 0.7278], ["O", 0.4499, 0.4595, 0.487], ["Ti", 0.7093, 0.1032, 0.8704], ["O", 0.02, 0.1013, 0.7957], ["Hf", 0.4644, 0.2073, 0.3741], ["O", 0.5461, 0.3365, 0.2881], ["O", 0.0932, 0.185, 0.2825], ["O", 0.0984, 0.6963, 0.677], ["O", 0.7056, 0.6066, 0.5881], ["O", 0.8181, 0.0163, 0.6833], ["Hf", 0.2143, 0.6705, 0.7429], ["O", 0.9405, 0.9209, 0.47], ["O", 0.2865, 0.2189, 0.3854], ["Hf", 0.2878, 0.88, 0.3265], ["O", 0.2051, 0.8277, 0.7949], ["Hf", 0.3466, 0.1892, 0.6938], ["O", 0.1645, 0.8931, 0.5044], ["O", 0.747, 0.5081, 0.7017], ["O", 0.4485, 0.1985, 0.4877], ["O", 0.9174, 0.1565, 0.5827], ["O", 0.6494, 0.1697, 0.5981], ["Hf", 0.7079, 0.3791, 0.7772], ["O", 0.118, 0.4482, 0.338], ["O", 0.692, 0.2804, 0.8643], ["O", 0.9974, 0.1441, 0.4081], ["O", 0.2324, 0.5661, 0.6658], ["O", 0.212, 0.2254, 0.6236], ["Hf", 0.1487, 0.8757, 0.6229], ["O", 0.4593, 0.7048, 0.532], ["Hf", 0.0872, 0.5271, 0.4128], ["O", 0.4633, 0.5809, 0.37], ["O", 0.5268, 0.01, 0.8519], ["O", 0.9743, 0.8911, 0.8625], ["O", 0.4231, 0.8026, 0.7577], ["Ti", 0.576, 0.5665, 0.4262], ["O", 0.4821, 0.9694, 0.5223], ["Hf", 0.7189, 0.4407, 0.6133], ["Hf", 0.155, 0.292, 0.3574], ["O", 0.13, 0.0158, 0.6946], ["Hf", 0.3647, 0.2638, 0.5507], ["O", 0.1204, 0.4859, 0.7872], ["Ti", 0.2359, 0.3946, 0.6614], ["O", 0.7218, 0.8155, 0.7947], ["O", 0.7185, 0.3875, 0.5204], ["Hf", 0.9883, 0.2722, 0.7823], ["O", 0.1736, 0.4002, 0.4455], ["Hf", 0.6146, 0.8834, 0.4923], ["O", 0.1245, 0.4098, 0.5666], ["Hf", 0.534, 0.7895, 0.3501], ["Hf", 0.4206, 0.0013, 0.7756], ["Hf", 0.8675, 0.7621, 0.5316], ["O", 0.659, 0.2469, 0.4131], ["Ti", 0.7643, 0.4469, 0.4374], ["Hf", 0.1566, 0.033, 0.4424], ["Hf", 0.8092, 0.2008, 0.6568], ["O", 0.1153, 0.7861, 0.2771], ["O", 0.5094, 0.3247, 0.6252], ["O", 0.9785, 0.672, 0.5714], ["O", 0.7742, 0.0734, 0.7981], ["O", 0.6836, 0.5359, 0.8103], ["O", 0.927, 0.7784, 0.7451], ["O", 0.6059, 0.4311, 0.393], ["O", 0.6196, 0.6931, 0.6959], ["O", 0.7683, 0.6158, 0.4627], ["O", 0.3231, 0.0777, 0.6], ["O", 0.7239, 0.829, 0.5531], ["O", 0.9201, 0.5537, 0.3865], ["O", 0.9906, 0.913, 0.5959], ["O", 0.5307, 0.2271, 0.7425], ["O", 0.6001, 0.0496, 0.704], ["O", 0.0398, 0.2703, 0.6897], ["Hf", 0.6251, 0.1774, 0.5007], ["Ti", 0.7432, 0.6639, 0.7502], ["Hf", 0.9845, 0.2339, 0.4954], ["O", 0.9294, 0.2718, 0.8726], ["O", 0.7709, 0.9912, 0.9057], ["Hf", 0.2998, 0.5136, 0.5154], ["O", 0.1742, 0.1858, 0.5062], ["O", 0.8134, 0.5389, 0.268], ["O", 0.4145, 0.0787, 0.3044], ["O", 0.1946, 0.7401, 0.4015], ["Hf", 0.0892, 0.5753, 0.598], ["Hf", 0.003, 0.0747, 0.6419], ["H", 0.6412, 0.42, 0.2822], ["H", 0.0383, 0.1771, 0.2469], ["H", 0.8507, 0.4851, 0.2495], ["H", 0.5254, 0.2724, 0.2542], ["H", 0.7637, 0.3564, 0.8884], ["H", 0.9422, 0.6246, 0.8357], ["H", 0.0028, 0.5216, 0.8218], ["H", 0.9821, 0.3323, 0.906]]}, "structure_after_r2scan": {"lattice_angstrom": [[11.0, 0.0, 0.0], [-5.5, 9.526, 0.0], [0.0, 0.0, 21.795]], "sites_fractional": [["Mo", 0.1346, 0.6948, 0.0815], ["S", 0.8024, 0.3617, 0.0099], ["S", 0.8016, 0.3615, 0.1524], ["Mo", 0.3009, 0.0275, 0.0817], ["S", 0.9683, 0.6958, 0.0096], ["S", 0.9671, 0.694, 0.1524], ["Mo", 0.1352, 0.1943, 0.0826], ["S", 0.8018, 0.8602, 0.0114], ["S", 0.8011, 0.8613, 0.1541], ["Mo", 0.3013, 0.5283, 0.0819], ["S", 0.9689, 0.1936, 0.0111], ["S", 0.9679, 0.1946, 0.1537], ["Mo", 0.4677, 0.8618, 0.0815], ["S", 0.135, 0.5279, 0.0098], ["S", 0.1347, 0.5286, 0.1538], ["Mo", 0.4681, 0.3619, 0.0814], ["S", 0.1346, 0.0282, 0.0103], ["S", 0.1352, 0.0275, 0.1542], ["Mo", 0.6345, 0.6945, 0.082], ["S", 0.3006, 0.3611, 0.0103], ["S", 0.302, 0.3621, 0.1539], ["Mo", 0.801, 0.0276, 0.082], ["S", 0.4682, 0.6948, 0.0101], ["S", 0.468, 0.6955, 0.1535], ["Mo", 0.6344, 0.1948, 0.0814], ["S", 0.3009, 0.8614, 0.0097], ["S", 0.3014, 0.8611, 0.1533], ["Mo", 0.801, 0.5287, 0.081], ["S", 0.4673, 0.1945, 0.0098], ["S", 0.4681, 0.1947, 0.1525], ["Mo", 0.9684, 0.8615, 0.0822], ["S", 0.6342, 0.5286, 0.0095], ["S", 0.6348, 0.5281, 0.1531], ["Mo", 0.9691, 0.3616, 0.0818], ["S", 0.6349, 0.0297, 0.0101], ["S", 0.6339, 0.0281, 0.1535], ["O", 0.335, 0.3563, 0.7189], ["O", 0.5482, 0.8346, 0.6344], ["O", 0.8982, 0.4008, 0.6215], ["O", 0.3348, 0.9455, 0.6869], ["Hf", 0.5746, 0.67, 0.6037], ["Hf", 0.9438, 0.6948, 0.3225], ["O", 0.8409, 0.2965, 0.7395], ["Hf", 0.0994, 0.9316, 0.7863], ["O", 0.6796, 0.7844, 0.4277], ["O", 0.7615, 0.0921, 0.4867], ["O", 0.3895, 0.4719, 0.5948], ["O", 0.4707, 0.838, 0.4259], ["O", 0.9351, 0.3773, 0.4658], ["O", 0.4035, 0.8045, 0.2987], ["Hf", 0.8762, 0.9289, 0.3732], ["Ti", 0.8625, 0.9508, 0.8416], ["O", 0.0669, 0.9081, 0.3663], ["O", 0.9207, 0.5198, 0.8282], ["O", 0.7254, 0.9556, 0.3359], ["O", 0.8021, 0.7516, 0.3261], ["O", 0.3363, 0.9957, 0.4117], ["Ti", 0.298, 0.8296, 0.4783], ["O", 0.2803, 0.7951, 0.5837], ["O", 0.201, 0.6237, 0.4974], ["Hf", 0.4725, 0.9662, 0.6208], ["O", 0.3033, 0.0892, 0.7835], ["Hf", 0.6342, 0.8739, 0.7262], ["O", 0.4572, 0.4566, 0.4847], ["Ti", 0.7122, 0.096, 0.869], ["O", 0.0225, 0.0919, 0.7945], ["Hf", 0.4671, 0.2047, 0.3725], ["O", 0.5445, 0.337, 0.2882], ["O", 0.0115, 0.1034, 0.3046], ["O", 0.1027, 0.6902, 0.6745], ["O", 0.7117, 0.5991, 0.5852], ["O", 0.8245, 0.0111, 0.6838], ["Hf", 0.2182, 0.6652, 0.7411], ["O", 0.9495, 0.9084, 0.4646], ["O", 0.2835, 0.2104, 0.3825], ["Hf", 0.2847, 0.8797, 0.3255], ["O", 0.2083, 0.8209, 0.7927], ["Hf", 0.3522, 0.1845, 0.693], ["O", 0.1785, 0.8906, 0.5048], ["O", 0.7525, 0.501, 0.7009], ["O", 0.4487, 0.1938, 0.4863], ["O", 0.9218, 0.1502, 0.5838], ["O", 0.6528, 0.1664, 0.5976], ["Hf", 0.7129, 0.373, 0.7763], ["O", 0.1107, 0.4275, 0.3357], ["O", 0.6922, 0.2712, 0.8635], ["O", 0.9984, 0.1396, 0.4176], ["O", 0.2366, 0.5594, 0.664], ["O", 0.2175, 0.2197, 0.6237], ["Hf", 0.1561, 0.8708, 0.6201], ["O", 0.4688, 0.6994, 0.5296], ["Hf", 0.0938, 0.5222, 0.4102], ["O", 0.4727, 0.5824, 0.3681], ["O", 0.5305, 0.9998, 0.8493], ["O", 0.9765, 0.8818, 0.8616], ["O", 0.4273, 0.7944, 0.7549], ["Ti", 0.5838, 0.5667, 0.4243], ["O", 0.4885, 0.9636, 0.522], ["Hf", 0.7231, 0.4336, 0.6125], ["Hf", 0.1429, 0.2734, 0.3599], ["O", 0.1354, 0.0084, 0.6932], ["Hf", 0.3699, 0.2609, 0.5506], ["O", 0.1224, 0.4803, 0.7855], ["Ti", 0.2411, 0.3888, 0.6609], ["O", 0.7246, 0.808, 0.7935], ["O", 0.7209, 0.3819, 0.5191], ["Hf", 0.9917, 0.2653, 0.7812], ["O", 0.1803, 0.395, 0.4426], ["Hf", 0.6259, 0.8815, 0.4916], ["O", 0.1299, 0.4043, 0.5643], ["Hf", 0.5401, 0.7913, 0.3501], ["Hf", 0.4244, 0.9942, 0.7737], ["Hf", 0.875, 0.7584, 0.5292], ["O", 0.6615, 0.2406, 0.412], ["Ti", 0.7699, 0.442, 0.4362], ["Hf", 0.1652, 0.0256, 0.4438], ["Hf", 0.8128, 0.1937, 0.6557], ["O", 0.1153, 0.7703, 0.2747], ["O", 0.5149, 0.3216, 0.6255], ["O", 0.9876, 0.6688, 0.5683], ["O", 0.7792, 0.0679, 0.7973], ["O", 0.6876, 0.5289, 0.8093], ["O", 0.931, 0.7733, 0.7426], ["O", 0.6104, 0.427, 0.3929], ["O", 0.6266, 0.6867, 0.6936], ["O", 0.7762, 0.6124, 0.4599], ["O", 0.3319, 0.0736, 0.6002], ["O", 0.7333, 0.8253, 0.5519], ["O", 0.9264, 0.5463, 0.3848], ["O", 0.9995, 0.9106, 0.5928], ["O", 0.5361, 0.2193, 0.7415], ["O", 0.6043, 0.0416, 0.7027], ["O", 0.047, 0.2648, 0.6895], ["Hf", 0.6244, 0.1718, 0.4996], ["Ti", 0.7473, 0.6573, 0.7492], ["Hf", 0.9874, 0.235, 0.4984], ["O", 0.9335, 0.2672, 0.8713], ["O", 0.7751, 0.9862, 0.905], ["Hf", 0.3073, 0.5092, 0.5132], ["O", 0.182, 0.1804, 0.5068], ["O", 0.8095, 0.5284, 0.2703], ["O", 0.4091, 0.078, 0.3017], ["O", 0.2011, 0.7347, 0.4001], ["Hf", 0.0941, 0.5698, 0.5966], ["Hf", 0.0084, 0.0665, 0.6422], ["H", 0.6422, 0.4186, 0.2822], ["H", 0.9432, 0.1085, 0.2783], ["H", 0.8437, 0.4706, 0.2528], ["H", 0.5201, 0.2722, 0.254], ["H", 0.756, 0.3455, 0.8906], ["H", 0.9423, 0.6131, 0.8401], ["H", 0.0079, 0.516, 0.8202], ["H", 0.9769, 0.3419, 0.9008]]}, "definitions": "The barrier for holes is the channel's valence edge less the insulator's, and that for electrons is the insulator's conduction edge less the channel's. By our own rule, the glass's valence edge passes over one filled level for every 20 anions, which in oxides usually puts it 0.2 to 0.7 eV under the highest, and with nitrogen can put it further. Its conduction edge passes over up to as many empty levels that are spread over fewer than ten atoms.", "run_times": ["r²SCAN and HSE06 on the channel in our DFT code, 2 runs (3 to 12 atoms): 8 to 30 s each on 16 vCPUs (AMD EPYC, Intel Xeon).", "melt, quench and vibrations of the glass with PET-MAD, 6 runs (105 atoms): 1,038 to 2,885 s each on 4 vCPUs (AMD EPYC, Intel Xeon).", "r²SCAN relaxation of the glass in our DFT code, 6 runs (105 atoms): 262 to 854 s each on 16 vCPUs (AMD EPYC, Intel Xeon).", "levels of the glass in our DFT code, once with HSE06 and twice with dielectric-dependent PBE0, 6 runs (105 atoms): 416 to 771 s each on 16 vCPUs (AMD EPYC, Intel Xeon).", "melt and quench of the film with PET-MAD, 16 runs (117 atoms): 1,261 to 2,644 s each on 4 vCPUs (AMD EPYC).", "relaxation of the sheet on the film with PET-MAD and D3, 16 runs (153 atoms): 411 to 846 s each on 4 vCPUs (AMD EPYC).", "r²SCAN+rVV10 relaxation of the stack in our DFT code, 16 runs (153 atoms): 72 to 217 s each on 16 vCPUs (AMD EPYC, Intel Xeon)."]}